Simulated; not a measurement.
{"series": "GaN with n Y on cation sites, in a cell of 48 formula units, as a film at +2% strain", "what_changes": "the number n", "about": "These values are gathered from the members' own records, and the series may have further members that aren't given here. A pair of members is compared in the methods that have both. The methods disagree on it if two put it in opposite orders, each by more than any stated margin, and it's otherwise too close to tell if one is within that margin. Signs are counted likewise. A percentage is null where the mean size is within the margin. Agreement between methods doesn't show that they're right.", "quantities": [{"quantity": "the wurtzite phase's gap, in eV", "methods_and_checks": ["DFT, from structures that the learned potential PET-MAD proposed. Each semilocal functional has its own relaxations, and any other method is a single point on those of r²SCAN+rVV10. A film is a bulk cell, strained from its own composition's stress-free wurtzite phase. The gap counts a defect's level. The nearest checks against measurements follow. The HSE06 gap, against AlScN, AlBN, AlYN and ZnMgO films: 12% off on 13 values (mark 10%); the changes are 39% off; 7 of 8 go the right way. This missed our marks."], "members": [{"member": "n = 0 (Ga48N48)", "r²SCAN+rVV10": 2.12, "r²SCAN": 2.11, "PBEsol": 1.66, "LDA": 1.9, "HSE06": 3.0, "G₀W₀@r²SCAN": 3.29}, {"member": "n = 4 (Ga44Y4N48)", "r²SCAN+rVV10": 2.06, "r²SCAN": 2.05, "PBEsol": 1.62, "LDA": 1.84, "HSE06": 2.91}, {"member": "n = 8 (Ga40Y8N48)", "r²SCAN+rVV10": 2.04, "r²SCAN": 2.04, "PBEsol": 1.61, "LDA": 1.81, "HSE06": 2.86}, {"member": "n = 16 (Ga32Y16N48)", "r²SCAN+rVV10": 2.03, "r²SCAN": 2.04, "PBEsol": 1.63, "LDA": 1.79, "HSE06": 2.8}], "agreement": {"margin": 0.03, "all methods": {"on_each_member's_sign": {"agree": 4, "disagree": 0}, "on_each_pair's_order": {"agree": 2, "disagree": 0, "too_close_to_tell": 4}}, "r²SCAN against r²SCAN+rVV10": {"on_each_member's_sign": {"agree": 4, "disagree": 0}, "on_each_pair's_order": {"agree": 3, "disagree": 0, "too_close_to_tell": 3}, "mean_difference": -0.0025, "mean_absolute_difference_as_percent_of_the_mean_size": 0.4, "mean_absolute_difference_in_changes_between_members_as_percent_of_their_mean_size": 24.1}, "PBEsol against r²SCAN+rVV10": {"on_each_member's_sign": {"agree": 4, "disagree": 0}, "on_each_pair's_order": {"agree": 2, "disagree": 0, "too_close_to_tell": 4}, "mean_difference": -0.432, "mean_absolute_difference_as_percent_of_the_mean_size": 21.0, "mean_absolute_difference_in_changes_between_members_as_percent_of_their_mean_size": 65.5}, "LDA against r²SCAN+rVV10": {"on_each_member's_sign": {"agree": 4, "disagree": 0}, "on_each_pair's_order": {"agree": 3, "disagree": 0, "too_close_to_tell": 3}, "mean_difference": -0.227, "mean_absolute_difference_as_percent_of_the_mean_size": 11.0, "mean_absolute_difference_in_changes_between_members_as_percent_of_their_mean_size": 24.1}, "HSE06 against r²SCAN+rVV10": {"on_each_member's_sign": {"agree": 4, "disagree": 0}, "on_each_pair's_order": {"agree": 3, "disagree": 0, "too_close_to_tell": 3}, "mean_difference": 0.83, "mean_absolute_difference_as_percent_of_the_mean_size": 40.2, "mean_absolute_difference_in_changes_between_members_as_percent_of_their_mean_size": 124.1}}}, {"quantity": "the barrier to uniform reversal by the layered hexagonal structure, in meV per formula unit", "methods_and_checks": ["DFT, from structures that the learned potential PET-MAD proposed. Each semilocal functional has its own relaxations, and any other method is a single point on those of r²SCAN+rVV10. A film is a bulk cell, strained from its own composition's stress-free wurtzite phase. A barrier is its top over the starting state, so it leaves out the larger climb from any lower structure on the way. Barriers have no measured values. The nearest checks against measurements follow, for r²SCAN+rVV10. The steepest slope of a uniform reversal's energy against its polarisation, in stress-free cells, against alloy films' coercive fields: 4.0 times as large on 9 values (mark 50%). This missed our marks. In clamped AlScN it's 6 times. Films switch by nuclei and moving walls. That slope's relative changes, against those of coercive fields: the changes are 39% off; 12 of 14 go the right way. This met our marks."], "members": [{"member": "n = 0 (Ga48N48)", "r²SCAN+rVV10": 486.6, "r²SCAN": 486.4, "PBEsol": 464.2, "LDA": 485.2, "HSE06": 491.6, "RPA@r²SCAN": 494.3}, {"member": "n = 4 (Ga44Y4N48)", "r²SCAN+rVV10": 416.5, "r²SCAN": 416.7, "PBEsol": 393.3, "LDA": 411.0, "HSE06": 421.5}, {"member": "n = 8 (Ga40Y8N48)", "r²SCAN+rVV10": 361.0, "r²SCAN": 361.8, "PBEsol": 336.3, "LDA": 351.6, "HSE06": 365.7}, {"member": "n = 16 (Ga32Y16N48)", "r²SCAN+rVV10": 253.4, "r²SCAN": 255.4, "PBEsol": 231.7, "LDA": 241.9, "HSE06": 256.8}], "agreement": {"margin": 2.0, "all methods": {"on_each_member's_sign": {"agree": 4, "disagree": 0}, "on_each_pair's_order": {"agree": 6, "disagree": 0}}, "r²SCAN against r²SCAN+rVV10": {"on_each_member's_sign": {"agree": 4, "disagree": 0}, "on_each_pair's_order": {"agree": 6, "disagree": 0}, "mean_difference": 0.7, "mean_absolute_difference_as_percent_of_the_mean_size": 0.2, "mean_absolute_difference_in_changes_between_members_as_percent_of_their_mean_size": 1.0}, "PBEsol against r²SCAN+rVV10": {"on_each_member's_sign": {"agree": 4, "disagree": 0}, "on_each_pair's_order": {"agree": 6, "disagree": 0}, "mean_difference": -23.0, "mean_absolute_difference_as_percent_of_the_mean_size": 6.1, "mean_absolute_difference_in_changes_between_members_as_percent_of_their_mean_size": 1.3}, "LDA against r²SCAN+rVV10": {"on_each_member's_sign": {"agree": 4, "disagree": 0}, "on_each_pair's_order": {"agree": 6, "disagree": 0}, "mean_difference": -6.95, "mean_absolute_difference_as_percent_of_the_mean_size": 1.8, "mean_absolute_difference_in_changes_between_members_as_percent_of_their_mean_size": 4.5}, "HSE06 against r²SCAN+rVV10": {"on_each_member's_sign": {"agree": 4, "disagree": 0}, "on_each_pair's_order": {"agree": 6, "disagree": 0}, "mean_difference": 4.52, "mean_absolute_difference_as_percent_of_the_mean_size": 1.2, "mean_absolute_difference_in_changes_between_members_as_percent_of_their_mean_size": 0.7}}}, {"quantity": "the barrier on the lowest free path found, in meV per formula unit", "methods_and_checks": ["DFT, from structures that the learned potential PET-MAD proposed. Each semilocal functional has its own relaxations, and any other method is a single point on those of r²SCAN+rVV10. A film is a bulk cell, strained from its own composition's stress-free wurtzite phase. A barrier is its top over the starting state, so it leaves out the larger climb from any lower structure on the way. On a free path the rows of atoms needn't reverse in step, so its barrier depends on the cell's size. The main method is r²SCAN+rVV10. The other methods have only the saddle that is highest in the main one. Barriers have no measured values. The nearest checks against measurements follow, for r²SCAN+rVV10. The steepest slope of a uniform reversal's energy against its polarisation, in stress-free cells, against alloy films' coercive fields: 4.0 times as large on 9 values (mark 50%). This missed our marks. In clamped AlScN it's 6 times. Films switch by nuclei and moving walls. That slope's relative changes, against those of coercive fields: the changes are 39% off; 12 of 14 go the right way. This met our marks."], "members": [{"member": "n = 0 (Ga48N48)", "r²SCAN+rVV10": 114.9, "r²SCAN": 109.5, "PBEsol": 107.8, "LDA": 115.0, "HSE06": 108.0}, {"member": "n = 4 (Ga44Y4N48)", "r²SCAN+rVV10": 91.5, "r²SCAN": 86.9, "PBEsol": 86.2, "LDA": 91.8, "HSE06": 85.5}, {"member": "n = 8 (Ga40Y8N48)", "r²SCAN+rVV10": 80.9, "r²SCAN": 77.0, "PBEsol": 76.6, "LDA": 81.3, "HSE06": 76.3}, {"member": "n = 16 (Ga32Y16N48)", "r²SCAN+rVV10": 50.4, "r²SCAN": 46.8, "PBEsol": 48.1, "LDA": 51.5, "HSE06": 45.1}], "agreement": {"margin": 2.0, "all methods": {"on_each_member's_sign": {"agree": 4, "disagree": 0}, "on_each_pair's_order": {"agree": 6, "disagree": 0}}, "r²SCAN against r²SCAN+rVV10": {"on_each_member's_sign": {"agree": 4, "disagree": 0}, "on_each_pair's_order": {"agree": 6, "disagree": 0}, "mean_difference": -4.38, "mean_absolute_difference_as_percent_of_the_mean_size": 5.2, "mean_absolute_difference_in_changes_between_members_as_percent_of_their_mean_size": 3.0}, "PBEsol against r²SCAN+rVV10": {"on_each_member's_sign": {"agree": 4, "disagree": 0}, "on_each_pair's_order": {"agree": 6, "disagree": 0}, "mean_difference": -4.75, "mean_absolute_difference_as_percent_of_the_mean_size": 5.6, "mean_absolute_difference_in_changes_between_members_as_percent_of_their_mean_size": 7.5}, "LDA against r²SCAN+rVV10": {"on_each_member's_sign": {"agree": 4, "disagree": 0}, "on_each_pair's_order": {"agree": 6, "disagree": 0}, "mean_difference": 0.475, "mean_absolute_difference_as_percent_of_the_mean_size": 0.6, "mean_absolute_difference_in_changes_between_members_as_percent_of_their_mean_size": 1.5}, "HSE06 against r²SCAN+rVV10": {"on_each_member's_sign": {"agree": 4, "disagree": 0}, "on_each_pair's_order": {"agree": 6, "disagree": 0}, "mean_difference": -5.7, "mean_absolute_difference_as_percent_of_the_mean_size": 6.8, "mean_absolute_difference_in_changes_between_members_as_percent_of_their_mean_size": 3.7}}}, {"quantity": "the polarisation that reverses by the layered hexagonal structure, in μC/cm²", "methods_and_checks": ["DFT, from structures that the learned potential PET-MAD proposed. Each semilocal functional has its own relaxations, and any other method is a single point on those of r²SCAN+rVV10. A film is a bulk cell, strained from its own composition's stress-free wurtzite phase. The nearest checks against measurements follow, for r²SCAN+rVV10. The polarisation, against the remanent one of AlScN, AlBN, AlYN, AlGdN, GaScN and ZnMgO films: 7% off on 15 values (mark 10%); the changes are 37% off; 6 of 6 go the right way. This met our marks."], "members": [{"member": "n = 0 (Ga48N48)", "r²SCAN+rVV10": 126.8, "r²SCAN": 126.2, "PBEsol": 126.3, "LDA": 128.9}, {"member": "n = 4 (Ga44Y4N48)", "r²SCAN+rVV10": 119.0, "r²SCAN": 118.7, "PBEsol": 118.8, "LDA": 121.0}, {"member": "n = 8 (Ga40Y8N48)", "r²SCAN+rVV10": 111.5, "r²SCAN": 111.3, "PBEsol": 111.3, "LDA": 113.2}, {"member": "n = 16 (Ga32Y16N48)", "r²SCAN+rVV10": 95.3, "r²SCAN": 95.7, "PBEsol": 95.2, "LDA": 96.5}], "agreement": {"margin": 0.3, "all methods": {"on_each_member's_sign": {"agree": 4, "disagree": 0}, "on_each_pair's_order": {"agree": 6, "disagree": 0}}, "r²SCAN against r²SCAN+rVV10": {"on_each_member's_sign": {"agree": 4, "disagree": 0}, "on_each_pair's_order": {"agree": 6, "disagree": 0}, "mean_difference": -0.175, "mean_absolute_difference_as_percent_of_the_mean_size": 0.3, "mean_absolute_difference_in_changes_between_members_as_percent_of_their_mean_size": 3.0}, "PBEsol against r²SCAN+rVV10": {"on_each_member's_sign": {"agree": 4, "disagree": 0}, "on_each_pair's_order": {"agree": 6, "disagree": 0}, "mean_difference": -0.25, "mean_absolute_difference_as_percent_of_the_mean_size": 0.2, "mean_absolute_difference_in_changes_between_members_as_percent_of_their_mean_size": 1.2}, "LDA against r²SCAN+rVV10": {"on_each_member's_sign": {"agree": 4, "disagree": 0}, "on_each_pair's_order": {"agree": 6, "disagree": 0}, "mean_difference": 1.75, "mean_absolute_difference_as_percent_of_the_mean_size": 1.5, "mean_absolute_difference_in_changes_between_members_as_percent_of_their_mean_size": 2.9}}}]}